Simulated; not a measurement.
{"material": "amorphous Zn₄₉Mg₂₆Al₁₈Ga₇ oxide", "nominal_atomic_percent": {"Al": 8.47, "Ga": 3.29, "Mg": 12.24, "O": 52.94, "Zn": 23.06}, "how_its_cells_were_made": "The learned potential PET-MAD-S 1.6 cooled 6 melts of about 101 atoms (starting temperature 3000 to 3400 K) at 67 to 210 K/ps, with its pressure corrected to DFT's, to 45% of their starting temperature, and then to 300 K in a few ps. VASP, in r²SCAN+rVV10 without spin, then relaxed each glass's atoms and volume at 0 K. Springs kept the hot anions from pairing. So fast a quench leaves more disorder than a real glass has, and the composition may really crystallise or unmix.", "cell": "Number 5 of 6. One cell's values scatter about the glass's.", "atoms_in_the_cell": {"Al": 9, "Ga": 3, "Mg": 13, "O": 55, "Zn": 24}, "structure": {"method": "A learned potential's quench, last relaxed in r²SCAN+rVV10 by our DFT code.", "cubic_cell_side_angstrom": 10.624, "positions_angstrom": {"Al": [[6.19, 0.93, 6.77], [1.56, 4.09, 1.36], [4.2, 5.31, 0.32], [4.0, 1.93, 4.79], [4.25, 8.95, 6.11], [4.44, 5.93, 5.58], [8.57, 4.8, 7.62], [6.63, 3.67, 5.63], [3.06, 9.76, 10.34]], "Ga": [[3.61, 1.45, 1.62], [7.08, 6.61, 2.44], [9.22, 8.16, 0.4]], "Mg": [[2.07, 4.54, 4.06], [4.78, 7.83, 8.9], [9.53, 10.18, 6.97], [7.08, 7.08, 5.97], [2.04, 7.16, 0.55], [1.43, 10.49, 5.43], [6.01, 9.11, 1.1], [1.81, 7.6, 4.45], [0.24, 10.07, 9.56], [7.64, 4.88, 10.6], [0.61, 2.63, 6.61], [3.33, 9.68, 3.12], [1.66, 2.37, 9.8]], "O": [[1.69, 8.76, 10.0], [9.66, 3.47, 7.47], [5.39, 5.8, 2.0], [9.95, 9.64, 1.25], [2.34, 7.97, 2.41], [10.41, 1.33, 9.61], [10.4, 1.04, 5.71], [0.56, 4.38, 2.8], [8.29, 5.22, 1.94], [1.94, 2.81, 7.94], [3.84, 6.86, 10.28], [0.82, 7.65, 6.16], [4.88, 1.9, 0.38], [2.87, 0.68, 9.5], [7.53, 7.41, 4.02], [2.0, 2.35, 1.47], [7.94, 0.92, 7.09], [10.56, 7.42, 3.6], [5.75, 4.74, 10.08], [2.93, 9.15, 4.99], [4.3, 0.93, 3.33], [5.45, 1.64, 8.2], [9.28, 8.88, 9.33], [1.32, 6.11, 8.49], [7.49, 7.73, 0.97], [2.79, 1.26, 5.81], [8.16, 3.26, 4.76], [5.67, 2.18, 5.53], [5.57, 10.13, 5.97], [6.97, 4.14, 7.28], [7.71, 0.08, 3.95], [0.47, 3.93, 10.62], [5.17, 8.7, 2.83], [4.85, 9.36, 10.16], [3.6, 3.39, 3.93], [4.09, 5.28, 7.16], [5.17, 7.52, 5.62], [3.26, 3.97, 10.02], [3.12, 6.13, 4.45], [10.54, 6.84, 0.65], [8.04, 2.95, 10.19], [0.86, 10.12, 7.56], [1.25, 10.51, 3.47], [6.43, 7.13, 8.01], [6.93, 0.21, 1.29], [3.07, 10.37, 1.33], [8.47, 8.58, 6.46], [8.69, 5.71, 9.12], [0.85, 4.32, 5.56], [5.81, 5.0, 4.88], [3.59, 8.78, 7.71], [8.87, 5.85, 6.2], [9.48, 1.94, 2.23], [2.8, 5.31, 1.52], [6.47, 2.87, 2.5]], "Zn": [[9.65, 4.36, 5.14], [0.62, 8.96, 2.47], [5.16, 4.18, 3.1], [8.2, 7.75, 8.3], [6.78, 2.05, 0.66], [8.84, 2.03, 8.51], [1.69, 8.28, 7.88], [2.61, 4.62, 8.25], [0.73, 5.85, 6.7], [5.05, 0.48, 9.57], [6.48, 9.11, 4.27], [4.81, 3.06, 9.34], [8.66, 1.32, 5.1], [9.59, 7.67, 5.21], [2.53, 0.89, 7.66], [5.72, 5.33, 8.22], [10.57, 5.57, 9.71], [10.14, 5.98, 2.39], [8.31, 3.43, 2.77], [4.02, 7.02, 2.79], [6.23, 1.0, 3.08], [9.77, 2.5, 0.38], [8.66, 0.06, 2.18], [0.66, 1.43, 2.66]]}}, "density": {"method": "The volume that VASP's r²SCAN+rVV10 gave after the learned potential's quench.", "known_error": "It was 4% from the measured density (root mean square) in 45 oxide glasses and dense films.", "g_per_cm3": 4.45}, "thermal_conductivity": {"method": "Calculated by the harmonic theory of Allen and Feldman, in r²SCAN+rVV10 without spin, by our plane-wave PAW DFT code. That relaxed the cell's atoms again at its volume, to 0.003 eV/Å, and found its force constants by perturbation theory, at 500 eV and Γ. They were interpolated to 4×4×4 wavevectors, with the long-ranged forces of the Born charges. A mode's diffusivity sums its couplings to the others by the heat flux, and we gave that sum's delta function a Gaussian's standard deviation of 1.1 meV, which is four spacings of the lower half of the modes. The modes have Bose–Einstein statistics, and the structure is frozen at every temperature. Anharmonicity, the long free paths of sound waves, any electrons' heat and a film's interfaces are left out.", "known_error": "It usually reads low, and it failed its check on films. For about 55 bulk oxide glasses at room temperature, it gave a median 0.8 of the measured value, and 0.65 to 1.1 for eight in ten. About a quarter of those were measured as diffusivities, which we multiplied by our own heat capacities. For 19 oxide and nitride films the median was 0.8 too, but that range was 0.5 to 1.6, and it predicted the changes between one laboratory's films no better than assuming none. In–Zn and In–Ga–Zn oxides read 0.45 to 0.75, and no oxide of Hf or Zr could be checked. Other temperatures are nearly unchecked, and the cold values can be much lower still, as Si₃N₄'s was at 100 K.", "at_300_k_w_per_m_k": 0.917, "along_x_y_and_z_at_300_k_w_per_m_k": [0.91, 0.946, 0.894], "by_temperature_w_per_m_k": {"100 K": 0.469, "150 K": 0.648, "200 K": 0.773, "250 K": 0.858, "300 K": 0.917, "400 K": 0.988, "500 K": 1.03, "600 K": 1.05}}, "dielectric_response": {"method": "Perturbation theory in r²SCAN+rVV10 by our DFT code, on a shifted 2×2×2 mesh, with the ions' part from the harmonic modes at Γ. One soft mode can dominate that part in a cell.", "known_error": "These weren't themselves checked against measurements. In 356 oxide cells both constants were a median 2% above those of a method in VASP, whose static constant erred by about 25% against measured oxides. That one was 1.6 to 1.8 times too high for five of nine films with much La or Zr, and only 0.4 to 0.6 of the four highest measured constants, those of Nb₂O₅, SrTa₂O₆, LaLuO₃ and a bismuth borate.", "electronic_dielectric_constant": 3.5, "static_dielectric_constant": 14.8, "mean_born_charges_e": {"Al": 2.66, "Ga": 2.79, "Mg": 2.02, "O": -1.94, "Zn": 2.01}}, "notes_on_the_results": {"remarks": ["1 of the 6 melts showed Bragg peaks at first, and ended amorphous only when cooled again, faster."]}, "run_times": ["r²SCAN+rVV10 relaxation, perturbation theory with a field and Allen–Feldman sums in our DFT code (104 atoms): 630 s on 16 vCPUs (AMD EPYC)."]}